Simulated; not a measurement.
{"formula": "SrGaAlSe4", "space_group": "P4/nbm", "property": "lattice thermal conductivity", "of": {"temperature_K": 600}, "method": {"name": "the phonons' Boltzmann equation with three-phonon, four-phonon and isotope scattering, and wave-like tunnelling between branches, on forces from r²SCAN+rVV10", "program": "The DFT code, phono3py 4.13 and FourPhonon 1.3, with our own scripts for the force constants", "known_error": "In our test of r²SCAN near 300 K on 44 crystals that are bonded in three dimensions, it lay typically 13% above single crystals' measured values and 50% above polycrystals', and one in ten was off by a factor of 2."}, "notes": ["The crystal is taken as perfectly ordered, and any mixing of its elements on one kind of site, as in a solid solution, would usually lower the conductivity, and greatly if their masses differ widely.", "The conductivity is a mean over directions, for the perfect lattice as it is at 0 K, whether or not that survives to this temperature.", "The force constants were fitted to the forces in 72 randomly displaced supercells, with Born charges found by perturbation theory with r²SCAN.", "The strongest bonds set the cubic forces' share, which says little of a loosely held atom.", "The carriers' medians are weighted by the heat that each mode carries, and that of the free path needn't be the product of the other two. These medians follow whichever modes still carry the heat, so more scattering can raise them.", "The carriers' speed along a direction is only its part that way, and the figures that name no direction are of the mean.", "Branches are counted from the lowest at each wavevector.", "The phonons' mesh has 729 wavevectors, and a listed mode's share of the heat is that of all its equivalent wavevectors together. The modes nearest Γ also stand for the longer waves that the mesh misses, so their shares, and those of the lowest frequencies, depend on the mesh.", "Tunnelling between branches is in the conductivity, and is left out of the shares of the heat and of the medians.", "Wavevectors q are in the reciprocal axes of the conventional cell.", "The remaining notes are on the crystal's structure and ground state.", "The gap in r²SCAN+rVV10 is typically 20 to 30% too narrow, by our tests."], "values": {"conductivity_W_per_m_K": 1.4, "conductivity_by_axis_W_per_m_K": {"a": 1.0, "b": 1.0, "c": 2.2}, "isotopically_pure_conductivity_W_per_m_K": 1.4, "conductivity_in_100_nm_grains_W_per_m_K": 1.2, "conductivity_by_axis_within_one_100_nm_grain_W_per_m_K": {"a": 0.87, "b": 0.87, "c": 1.8}, "frequency_below_which_heat_is_carried_in_100_nm_grains_cm-1": {"50%": 52, "90%": 144}, "percent_of_heat_by_the_lowest_three_branches_in_100_nm_grains": 53, "lattice_thermal_diffusivity_mm2_per_s": 0.92, "isochoric_heat_capacity_MJ_per_m3_K": 1.54, "heat_carriers": {"median_free_path_nm": 11, "median_speed_km_per_s": 2.0, "median_lifetime_ps": 5.6, "percent_of_heat_capacity_that_carries_half_the_heat": 1.4}, "heat_carriers_along_the_best_direction": {"median_speed_km_per_s": 1.7, "median_lifetime_ps": 5.3, "percent_of_heat_capacity_that_carries_half_the_heat": 1.0}, "heat_carriers_along_the_worst_direction": {"median_speed_km_per_s": 1.3, "median_lifetime_ps": 5.9, "percent_of_heat_capacity_that_carries_half_the_heat": 0.74}, "frequency_below_which_heat_is_carried_cm-1": {"50%": 43, "90%": 130}, "percent_of_heat_by_frequency_cm-1": {"0 to 20": 13, "20 to 40": 32, "40 to 60": 21, "60 to 80": 10, "80 to 100": 8, "100 to 120": 4, "120 to 140": 3, "140 to 160": 3, "160 to 180": 0, "180 to 200": 1, "over 200": 4}, "percent_of_heat_by_branch": {"1": 16, "2": 22, "3": 23, "4": 6, "5": 3, "6": 2, "7 to 42": 27}, "modes_that_carry_the_most_heat": [{"branch": 3, "at": "q = (0, 0, 1/9)", "equivalent_wavevectors": 2, "frequency_cm-1": 28, "speed_km_per_s": 4.6, "lifetime_ps": 44, "percent_of_heat": 5.0}, {"branch": 3, "at": "q = (1/9, 0, 1/9)", "equivalent_wavevectors": 8, "frequency_cm-1": 32, "speed_km_per_s": 4.2, "lifetime_ps": 17, "percent_of_heat": 5.0}, {"branch": 3, "at": "q = (1/9, 1/9, 1/9)", "equivalent_wavevectors": 8, "frequency_cm-1": 35, "speed_km_per_s": 3.9, "lifetime_ps": 11, "percent_of_heat": 2.2}, {"branch": 2, "at": "q = (1/9, 0, 0)", "equivalent_wavevectors": 4, "frequency_cm-1": 11, "speed_km_per_s": 2.2, "lifetime_ps": 54, "percent_of_heat": 2.1}, {"branch": 1, "at": "q = (1/9, 0, 0)", "equivalent_wavevectors": 4, "frequency_cm-1": 10, "speed_km_per_s": 2.1, "lifetime_ps": 53, "percent_of_heat": 1.9}, {"branch": 2, "at": "q = (1/9, 0, 1/9)", "equivalent_wavevectors": 8, "frequency_cm-1": 18, "speed_km_per_s": 2.4, "lifetime_ps": 20, "percent_of_heat": 1.8}, {"branch": 3, "at": "q = (1/9, 0, 0)", "equivalent_wavevectors": 4, "frequency_cm-1": 17, "speed_km_per_s": 3.5, "lifetime_ps": 18, "percent_of_heat": 1.8}, {"branch": 2, "at": "q = (1/9, 1/9, 1/9)", "equivalent_wavevectors": 8, "frequency_cm-1": 22, "speed_km_per_s": 2.4, "lifetime_ps": 22, "percent_of_heat": 1.8}], "heat_capacity_weighted_anharmonic_linewidth_percent_of_frequency": 2.9, "cubic_forces_at_classical_thermal_displacements_percent_of_harmonic": 24, "four_phonon_percent_of_heat_carrying_phonons_scattering": 14, "tunnelling_percent_of_conductivity": 11}, "structure": {"origin_choice": 2, "cell": {"a": 7.733, "c": 6.201}, "sites": [["Sr", "2a", 0.25, 0.25, 0], ["Ga", "2d", 0.75, 0.25, 0.5], ["Al", "2c", 0.75, 0.25, 0], ["Se", "8m", 0.0814, 0.9186, 0.2468]], "relaxed_in": "r²SCAN+rVV10", "starting_structure": "a calculated one, made by putting other elements into a structure from the Materials Project or the Crystallography Open Database and relaxing it with the learned potential PET-OMat"}, "ground_state": {"method": "r²SCAN+rVV10", "program": "dft", "energy_above_hull_meV_per_atom": 8, "magnetic_order": "none"}, "notes_on_the_results": {"notes": ["The conductivity would be 17% higher without four-phonon scattering, and unchanged in the relaxation-time approximation.", "Our own correction for the longest sound waves, which phono3py's mesh samples poorly, gives 10% of the conductivity.", "The grains' walls are taken to scatter every phonon. The conductivity in grains includes 0.16 W/(m K) of tunnelling, which was calculated again with the walls' scattering added to the modes' widths. The values by axis within one grain include tunnelling.", "Tunnelling isn't calculated again for the mean values without four-phonon scattering and with one isotope of each element, but is held at 0.15 W/(m K).", "By the fitted force constants, the lowest optical mode at Γ is 50 cm⁻¹, with 70% of its kinetic energy on Sr and 30% on Se; and the lowest mode of the waves that double the cell, at X, is 42 cm⁻¹, moving the atoms mostly perpendicular to c, with 60% of its kinetic energy on Se, 20% on Sr and 15% on Ga. A mode can be low because its atoms are heavy, so these shares needn't show which atom is held most loosely.", "A separate calculation of its harmonic spectrum, by frozen waves, found no imaginary mode at its own wavevectors."]}, "run_times": {"this_property": ["Drawing of randomly displaced supercells: 1 s on 4 vCPUs (Intel Xeon).", "r²SCAN+rVV10 single point, 76 runs: from 8 s (56 atoms, 4 k-points) to 36 s (70 atoms, 9 k-points) on 16 vCPUs, summing to 22 min.", "r²SCAN DFPT permittivity and Born charges with their ground state (14 atoms, 48 k-points, further k-points of its own for the field's response): 18 s on 16 vCPUs (Intel Xeon).", "phono3py and FourPhonon, phonon Boltzmann transport with three-phonon scattering and randomly sampled four-phonon processes, after a fit of force constants to given forces (14 atoms, 729 three-phonon q-points): 3.7 min on 16 vCPUs (Intel Xeon).", "Together these used 7.0 vCPU-hours."]}}